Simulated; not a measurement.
{"formula": "CaCu9Sn4", "space_group": "I4/mcm", "property": "orbital make-up of the electronic states", "method": {"name": "r²SCAN, with Löwdin's projections of the states", "program": "our DFT code", "known_error": "In our tests on 61 crystals, our DFT code and VASP agreed within 0.05 eV on a centre and 1 point on a share nine times in ten, but another choice of orbitals often changes a share by 10 to 60% of itself, and typically moves a centre by 0.1 eV, or by 0.3 for an early metal's d and 0.7 for a metal's p."}, "notes": ["Our DFT code projects the states on free atoms' orbitals, made orthogonal by Löwdin's method, and our own script averages over energy, so counts and shares are approximate.", "A shell's centre is the mean energy of the middle 80% of its filled states, over all its element's atoms, and its marks are the means around their 10% and 90% points. Its count includes its share of the bonds, so a formally empty shell has one too.", "Energies are from the Fermi level, and states are counted down to −12 eV, or −17 for Sn 5s and Sn 5p. A shell may have gaps between its marks, so its centre is a mean and needn't be a level. Weight in a distant band can pull a mark far out, and the centre too.", "Densities of states are of both spins, and are converged to about 5%, except beside narrow peaks and in dips. Those at the Fermi level are averaged over about 0.1 eV, so beside a steep edge they take in its tail.", "The rest of the states lies in shells that aren't named, such as most elements' outer s, or in no orbital, as between the atoms. Most metals' empty p shells aren't projected on, so their neighbours' counts and shares take in part of that weight.", "The empty d shell of Ca is projected on for the shares, and not for the counts.", "The d shell of Ca is wide enough to take in part of the neighbours' states, so its weight at the Fermi level can be too high.", "These states are calculated without spin–orbit coupling, which would split Sn 5p."], "values": {"filled_shells": {"Cu 3d": {"electrons_per_atom": 9.8, "centre_eV": -3.35, "lower_mark_eV": -4.6, "upper_mark_eV": -2.2}, "Sn 5s": {"electrons_per_atom": 1.5, "centre_eV": -8.04, "lower_mark_eV": -10.6, "upper_mark_eV": -2.3}, "Sn 5p": {"electrons_per_atom": 3.4, "centre_eV": -3.66, "lower_mark_eV": -7.1, "upper_mark_eV": -0.8}}, "states_at_the_fermi_level_per_eV_per_atom": 0.19, "mean_states_per_eV_per_atom_in_ranges_from_the_fermi_level": {"−1.5 to 0 eV": 0.38, "−0.3 to 0 eV": 0.21, "0 to 0.3 eV": 0.16, "0 to 1.5 eV": 0.24}, "shares_at_the_fermi_level_percent": {"Sn 5p": 35, "Cu 3d": 18, "Ca 3d": 12, "Sn 5s": 3, "the rest": 32}, "states_at_the_fermi_level_per_eV_per_atom_of_its_element": {"Ca 3d": 0.31, "Cu 3d": 0.054, "Sn 5s": 0.02, "Sn 5p": 0.23}}, "structure": {"cell": {"a": 8.58, "c": 12.341}, "sites": [["Ca", "4a", 0, 0, 0.25], ["Cu", "4d", 0, 0.5, 0], ["Cu", "16k", 0.0549, 0.2023, 0], ["Cu", "16l", 0.1075, 0.6075, 0.3259], ["Sn", "16l", 0.186, 0.686, 0.1262]], "relaxed_in": "r²SCAN", "starting_structure": "a calculated one from the Materials Project"}, "ground_state": {"method": "r²SCAN", "program": "our DFT code", "energy_above_hull_meV_per_atom": 0, "magnetic_order": "none"}, "notes_on_the_results": {"notes": ["Within 1.5 eV of the Fermi level the density of states, per eV and atom and averaged over about 0.1 eV, is highest (0.58) at the lower end of that range. Within 1.5 eV of the Fermi level it is lowest (0.15) at +0.25 eV."]}, "run_times": {"this_property": ["Our DFT code, r²SCAN single point with density of states, 2 runs (28 atoms, 6×6×6 k-mesh, 11×11×11 k-mesh for the density of states): 2.0 to 2.4 min each on 16 vCPUs (AMD EPYC).", "Of these, the runs added for the analysis of the shells (methods run: r²SCAN) used 31 vCPU-minutes.", "Of these, the runs added for the analysis of the Fermi level (methods run: r²SCAN) used 39 vCPU-minutes.", "A calculation may also rest on runs that weren't added for it."]}}